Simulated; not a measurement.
{"series": "the step X–H → bare X + H in a nearby bond (X is the site's own atom), at the dangling bonds in a stack of HfO₂ on Ge(001)", "what_changes": "the site", "about": "These values are gathered from the members' own records, and the series may have further members that aren't given here. A pair of members is compared in the methods that have both. The methods disagree on it if two put it in opposite orders, each by more than any stated margin, and it's otherwise too close to tell if one is within that margin. Signs are counted likewise. A percentage is null where the mean size is within the margin. Agreement between methods doesn't show that they're right.", "quantities": [{"quantity": "the barrier from the start, in eV", "methods_and_checks": ["Plane-wave PAW DFT, with waves that fade out about a cutoff of 510 eV and end at 561, the one k-point (¼, ¼, ¼) and 0.01 eV of Gaussian smearing. A learned potential proposed each route, and r²SCAN and HSE06 each relaxed its ends and its elastic band, unless a member's note says otherwise. The other hybrids are single points on HSE06's path, and the other functionals on r²SCAN's. Each member has its own lowest route, so the partner atoms can differ, as well as what the series changes. A route has a start and an end. Each is this route's own local minimum, with the reactants or the products side by side, and their lowest form can lie well under it. Against 10 measured activation energies of H₂'s reaction with dangling bonds and of the H's loss, with zero-point terms, HSE06 was 0.35 eV off on average (16% of their size). That missed our marks, but beat predicting no change between like cases. The others' mean misses were: HISS 0.36 eV (17%), r²SCAN 0.39 eV (18%). At the Si and Ge of a channel, its barriers counted from H₂ in the gas were on average 0.33 eV too low (21%), and its energies to free an H atom 0.48 eV too high (18%). Some of the measured barriers count from H₂ dissolved in the oxide, which could move that first error by 0.1 eV (6%) either way. Those are all in Si, SiGe, SiC or SiO₂, and no other material's, passivant's or step's energy was checked."], "members": [{"member": "a dangling bond on Ge, backed by three Ge, at H107, 0.7 Å into the Ge from interface 2, the lower (001) face of Ge under HfO₂", "HSE06": 1.85, "HISS": 2.12, "r²SCAN": 1.77, "RPBE": 1.5}, {"member": "a dangling bond on Ge, backed by three Ge, at H94, 0.6 Å into the Ge from interface 1, the upper (001) face of Ge under HfO₂", "note": "In HSE06 H216 ends on Ge88 alone, and not midway in a bond. The two paths differ in whether Ge80–H216 changes, so some of the functionals' spread may come from that."}, {"member": "a dangling bond on Ge, backed by two Ge and one O, at H105, 0.4 Å into the Ge from interface 2, the lower (001) face of Ge under HfO₂", "note": "In HSE06 the path passes a well of at least 0.65 eV, so it is more than one step, and only one of its tops was climbed.", "HSE06": 1.62, "r²SCAN": 1.68, "RPBE": 1.32}]}, {"quantity": "the reverse barrier, in eV", "methods_and_checks": ["Plane-wave PAW DFT, with waves that fade out about a cutoff of 510 eV and end at 561, the one k-point (¼, ¼, ¼) and 0.01 eV of Gaussian smearing. A learned potential proposed each route, and r²SCAN and HSE06 each relaxed its ends and its elastic band, unless a member's note says otherwise. The other hybrids are single points on HSE06's path, and the other functionals on r²SCAN's. Each member has its own lowest route, so the partner atoms can differ, as well as what the series changes. A route has a start and an end. Each is this route's own local minimum, with the reactants or the products side by side, and their lowest form can lie well under it. Against 10 measured activation energies of H₂'s reaction with dangling bonds and of the H's loss, with zero-point terms, HSE06 was 0.35 eV off on average (16% of their size). That missed our marks, but beat predicting no change between like cases. The others' mean misses were: HISS 0.36 eV (17%), r²SCAN 0.39 eV (18%). At the Si and Ge of a channel, its barriers counted from H₂ in the gas were on average 0.33 eV too low (21%), and its energies to free an H atom 0.48 eV too high (18%). Some of the measured barriers count from H₂ dissolved in the oxide, which could move that first error by 0.1 eV (6%) either way. Those are all in Si, SiGe, SiC or SiO₂, and no other material's, passivant's or step's energy was checked."], "members": [{"member": "a dangling bond on Ge, backed by three Ge, at H107, 0.7 Å into the Ge from interface 2, the lower (001) face of Ge under HfO₂", "HSE06": 0.51, "HISS": 0.6, "r²SCAN": 0.51, "RPBE": 0.41}, {"member": "a dangling bond on Ge, backed by three Ge, at H94, 0.6 Å into the Ge from interface 1, the upper (001) face of Ge under HfO₂", "note": "In HSE06 H216 ends on Ge88 alone, and not midway in a bond. The two paths differ in whether Ge80–H216 changes, so some of the functionals' spread may come from that.", "HSE06": 0.75, "HISS": 0.87, "r²SCAN": 0.7, "RPBE": 0.57}, {"member": "a dangling bond on Ge, backed by two Ge and one O, at H105, 0.4 Å into the Ge from interface 2, the lower (001) face of Ge under HfO₂", "note": "In HSE06 the path passes a well of at least 0.65 eV, so it is more than one step, and only one of its tops was climbed.", "HSE06": 0.41, "HISS": 0.54, "r²SCAN": 0.52, "RPBE": 0.39}], "agreement": {"margin": 0.05, "all methods": {"on_each_member's_sign": {"agree": 3, "disagree": 0}, "on_each_pair's_order": {"agree": 2, "disagree": 0, "too_close_to_tell": 1}}, "HISS against HSE06": {"on_each_member's_sign": {"agree": 3, "disagree": 0}, "on_each_pair's_order": {"agree": 3, "disagree": 0}, "mean_difference": 0.113, "mean_absolute_difference_as_percent_of_the_mean_size": 20.4, "mean_absolute_difference_in_changes_between_members_as_percent_of_their_mean_size": 11.8}, "r²SCAN against HSE06": {"on_each_member's_sign": {"agree": 3, "disagree": 0}, "on_each_pair's_order": {"agree": 2, "disagree": 0, "too_close_to_tell": 1}, "mean_difference": 0.02, "mean_absolute_difference_as_percent_of_the_mean_size": 9.6, "mean_absolute_difference_in_changes_between_members_as_percent_of_their_mean_size": 47.1}, "RPBE against HSE06": {"on_each_member's_sign": {"agree": 3, "disagree": 0}, "on_each_pair's_order": {"agree": 2, "disagree": 0, "too_close_to_tell": 1}, "mean_difference": -0.1, "mean_absolute_difference_as_percent_of_the_mean_size": 18.0, "mean_absolute_difference_in_changes_between_members_as_percent_of_their_mean_size": 47.1}}}, {"quantity": "the reaction energy, in eV", "methods_and_checks": ["Plane-wave PAW DFT, with waves that fade out about a cutoff of 510 eV and end at 561, the one k-point (¼, ¼, ¼) and 0.01 eV of Gaussian smearing. A learned potential proposed each route, and r²SCAN and HSE06 each relaxed its ends and its elastic band, unless a member's note says otherwise. The other hybrids are single points on HSE06's path, and the other functionals on r²SCAN's. Each member has its own lowest route, so the partner atoms can differ, as well as what the series changes. A route has a start and an end. Each is this route's own local minimum, with the reactants or the products side by side, and their lowest form can lie well under it. Against 10 measured activation energies of H₂'s reaction with dangling bonds and of the H's loss, with zero-point terms, HSE06 was 0.35 eV off on average (16% of their size). That missed our marks, but beat predicting no change between like cases. The others' mean misses were: HISS 0.36 eV (17%), r²SCAN 0.39 eV (18%). At the Si and Ge of a channel, its barriers counted from H₂ in the gas were on average 0.33 eV too low (21%), and its energies to free an H atom 0.48 eV too high (18%). Some of the measured barriers count from H₂ dissolved in the oxide, which could move that first error by 0.1 eV (6%) either way. Those are all in Si, SiGe, SiC or SiO₂, and no other material's, passivant's or step's energy was checked."], "members": [{"member": "a dangling bond on Ge, backed by three Ge, at H107, 0.7 Å into the Ge from interface 2, the lower (001) face of Ge under HfO₂", "HSE06": 1.33, "HISS": 1.52, "r²SCAN": 1.26, "RPBE": 1.09}, {"member": "a dangling bond on Ge, backed by three Ge, at H94, 0.6 Å into the Ge from interface 1, the upper (001) face of Ge under HfO₂", "note": "In HSE06 H216 ends on Ge88 alone, and not midway in a bond. The two paths differ in whether Ge80–H216 changes, so some of the functionals' spread may come from that.", "HSE06": 1.21, "HISS": 1.41, "r²SCAN": 1.14, "RPBE": 0.92}, {"member": "a dangling bond on Ge, backed by two Ge and one O, at H105, 0.4 Å into the Ge from interface 2, the lower (001) face of Ge under HfO₂", "note": "In HSE06 the path passes a well of at least 0.65 eV, so it is more than one step, and only one of its tops was climbed.", "HSE06": 1.22, "HISS": 1.42, "r²SCAN": 1.16, "RPBE": 0.92}], "agreement": {"margin": 0.05, "all methods": {"on_each_member's_sign": {"agree": 3, "disagree": 0}, "on_each_pair's_order": {"agree": 2, "disagree": 0, "too_close_to_tell": 1}}, "HISS against HSE06": {"on_each_member's_sign": {"agree": 3, "disagree": 0}, "on_each_pair's_order": {"agree": 2, "disagree": 0, "too_close_to_tell": 1}, "mean_difference": 0.197, "mean_absolute_difference_as_percent_of_the_mean_size": 15.7, "mean_absolute_difference_in_changes_between_members_as_percent_of_their_mean_size": 8.3}, "r²SCAN against HSE06": {"on_each_member's_sign": {"agree": 3, "disagree": 0}, "on_each_pair's_order": {"agree": 2, "disagree": 0, "too_close_to_tell": 1}, "mean_difference": -0.0667, "mean_absolute_difference_as_percent_of_the_mean_size": 5.3, "mean_absolute_difference_in_changes_between_members_as_percent_of_their_mean_size": 8.3}, "RPBE against HSE06": {"on_each_member's_sign": {"agree": 3, "disagree": 0}, "on_each_pair's_order": {"agree": 2, "disagree": 0, "too_close_to_tell": 1}, "mean_difference": -0.277, "mean_absolute_difference_as_percent_of_the_mean_size": 22.1, "mean_absolute_difference_in_changes_between_members_as_percent_of_their_mean_size": 50.0}}}, {"quantity": "the top's height over the separated reactants, with the site neutral, any molecule in the gas and any carrier at the band edge of Ge, in eV", "methods_and_checks": ["Plane-wave PAW DFT, with waves that fade out about a cutoff of 510 eV and end at 561, the one k-point (¼, ¼, ¼) and 0.01 eV of Gaussian smearing. A learned potential proposed each route, and r²SCAN and HSE06 each relaxed its ends and its elastic band, unless a member's note says otherwise. The other hybrids are single points on HSE06's path, and the other functionals on r²SCAN's. Each member has its own lowest route, so the partner atoms can differ, as well as what the series changes. A route has a start and an end. Each is this route's own local minimum, with the reactants or the products side by side, and their lowest form can lie well under it. Against 10 measured activation energies of H₂'s reaction with dangling bonds and of the H's loss, with zero-point terms, HSE06 was 0.35 eV off on average (16% of their size). That missed our marks, but beat predicting no change between like cases. The others' mean misses were: HISS 0.36 eV (17%), r²SCAN 0.39 eV (18%). At the Si and Ge of a channel, its barriers counted from H₂ in the gas were on average 0.33 eV too low (21%), and its energies to free an H atom 0.48 eV too high (18%). Some of the measured barriers count from H₂ dissolved in the oxide, which could move that first error by 0.1 eV (6%) either way. Those are all in Si, SiGe, SiC or SiO₂, and no other material's, passivant's or step's energy was checked."], "members": [{"member": "a dangling bond on Ge, backed by three Ge, at H107, 0.7 Å into the Ge from interface 2, the lower (001) face of Ge under HfO₂", "HSE06": 1.85, "HISS": 2.12, "r²SCAN": 1.77}, {"member": "a dangling bond on Ge, backed by three Ge, at H94, 0.6 Å into the Ge from interface 1, the upper (001) face of Ge under HfO₂", "note": "In HSE06 H216 ends on Ge88 alone, and not midway in a bond. The two paths differ in whether Ge80–H216 changes, so some of the functionals' spread may come from that."}, {"member": "a dangling bond on Ge, backed by two Ge and one O, at H105, 0.4 Å into the Ge from interface 2, the lower (001) face of Ge under HfO₂", "note": "In HSE06 the path passes a well of at least 0.65 eV, so it is more than one step, and only one of its tops was climbed.", "HSE06": 1.62, "r²SCAN": 1.68, "RPBE": 1.32}]}]}